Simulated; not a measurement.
{"formula": "SmAuSn", "space_group": "P6_3mc", "property": "surface energy and work function", "of": {"face": "(1 0 -1 0)", "termination": "half a plane of Sm, with AuSn at 1.36 Å beneath it as cut"}, "method": {"name": "r²SCAN on a slab", "program": "our DFT code", "known_error": "In our r²SCAN tests, work functions were 0.2 eV too low on average and up to 0.7 (37 faces of 16 crystals), and five elements' mean surface energies within 21% of measurement; compounds' are untested."}, "notes": ["The surface stress is rough: in our test on one face of a metal, it went from 0.8 to 1.9 N/m with the mesh and the thickness.", "The cut leaves half of one plane on each side, and a face that ends in a whole plane can have very different values.", "The cut breaks 16.8 Sm–Au (3.03 to 3.66 Å), 16.8 Sm–Sn (3.21 to 3.43 Å), 5.6 Au–Sn (2.82 Å) and 5.6 Sm–Sm (3.79 Å) bonds per nm², for the two new faces together.", "The slab is bare and stoichiometric. A learned potential (PET-OMat) chose its cut and starting positions, from which r²SCAN relaxed it. A reconstruction may have been missed, and no other thickness was tried.", "The values leave out spin–orbit coupling.", "The remaining notes are on the crystal's structure and ground state.", "A real form can lie above another if it is made at high pressure or temperature. DFT can also misrank two forms, as r²SCAN puts rutile above anatase, and hcp Co above bcc.", "Sm is calculated as trivalent, with its 4f electrons held in the core, so their moment and levels are left out. Its PAW file is pslibrary's, regenerated with an added f projector that was set by agreement with VASP.", "The ground state's values with spin–orbit coupling are our DFT code's without it, plus the changes that VASP finds in r²SCAN, since our DFT code can't add it with our PAW files that hold 4f electrons in the core."], "structure": {"cell": {"a": 4.712, "c": 7.588}, "sites": [["Sm", "2a", 0, 0, 0], ["Au", "2b", "1/3", "2/3", 0.1769], ["Sn", "2b", "1/3", "2/3", 0.775]], "relaxed_in": "r²SCAN", "starting_structure": "a calculated one from the Materials Project", "slab": {"atoms": 24, "thickness_A": 16.3, "surface_cell": {"a": 4.71, "b": 7.59, "gamma": 90.0}}}, "values": {"surface_energy_J_per_m2": 1.35, "work_function_eV": 2.5, "tensile_surface_stress_averaged_over_directions_N_per_m": -0.1, "outer_atoms_move_out_from_slab_middle_A": {"Sm": -0.49}}, "ground_state": {"method": "r²SCAN", "program": "our DFT code", "energy_above_hull_meV_per_atom": 34, "magnetic_order_without_4f_moments": "none"}, "notes_on_the_results": {"notes": ["Another cut of this face gives 1.36 J/m².", "The remaining notes are on the crystal's structure and ground state.", "The crystal lies 34 meV per atom above another structure of this formula, one from the Materials Project in space group F-43m."]}, "run_times": {"this_property": ["The learned potential PET-OMat, first guess at the structure, which DFT may not use (6 atoms): 10 s on 4 vCPUs (AMD EPYC).", "The learned potential PET-OMat, screening and relaxations of candidate slabs, 3 runs (at most 112 atoms): from 34 s (1 face) to 2.6 min (12 faces) on 16 vCPUs (Intel Xeon), summing to 3.9 min.", "Our DFT code, r²SCAN relaxation in a fixed cell, 6 runs (cell with vacuum): from 27 s (12 atoms, 64 k-points, 4 steps) to 9.6 min (60 atoms, 16 k-points, 7 steps) on 16 vCPUs, summing to 16 min.", "Our DFT code, r²SCAN single point, 7 runs: from 31 s (12 atoms, 720 k-points) to 3.5 min (60 atoms, 30 k-points, cell with vacuum) on 16 vCPUs, summing to 12 min.", "Our DFT code, r²SCAN single point, 4 runs: from 29 s (6 atoms, 1,296 k-points) to 3.5 min (6 atoms, 1,536 k-points) on 4 vCPUs (Intel Xeon), summing to 8.1 min.", "Together these used 9.1 vCPU-hours.", "These runs were for 6 cuts of its faces together."]}}